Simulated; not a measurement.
{"formula": "RbKReBr6", "space_group": "P-31c", "property": "orbital make-up of the electronic states", "method": {"name": "r²SCAN+rVV10, with Löwdin's projections of the states", "program": "our DFT code", "known_error": "In our tests on 61 crystals, our DFT code and VASP agreed within 0.05 eV on a centre and 1 point on a share nine times in ten, but another choice of orbitals often changes a share by 10 to 60% of itself, and typically moves a centre by 0.1 eV, or by 0.3 for an early metal's d and 0.7 for a metal's p."}, "notes": ["Our DFT code projects the states on free atoms' orbitals, made orthogonal by Löwdin's method, and our own script averages over energy, so counts and shares are approximate.", "A shell's centre is the mean energy of the middle 80% of its filled states, over all its element's atoms, and its marks are the means around their 10% and 90% points. Its count includes its share of the bonds, so a formally empty shell has one too.", "Energies are from the valence-band top, and states are counted down to −12 eV, or −17 for Rb 4p, K 3p and Br 4p. A shell may have gaps between its marks, so its centre is a mean and needn't be a level. Weight in a distant band can pull a mark far out, and the centre too.", "The shares of the highest filled and the lowest empty state are means over any states that are degenerate with them. Those within 0.3 eV can differ, since a flatter band nearby can outweigh that state.", "The rest of the states lies in shells that aren't named, such as most elements' outer s, or in no orbital, as between the atoms. Most metals' empty p shells aren't projected on, so their neighbours' counts and shares take in part of that weight.", "These states are calculated without spin–orbit coupling, which would split Br 4p, Rb 4p and Re 5d.", "The remaining notes are on the crystal's structure and ground state.", "Without a U, the gap in r²SCAN+rVV10 of a compound with moments on an open d shell can be several times too narrow.", "With spin–orbit coupling a gap in r²SCAN+rVV10 is usually too narrow, so it needn't be nearer the real one than the gap without.", "The magnetic orders were compared without spin–orbit coupling, which is strong on Re, and can change which is lowest.", "r²SCAN+rVV10 can choose the wrong magnetic order, or give one to a crystal that really has none."], "structure": {"cell": {"a": 8.005, "c": 11.42}, "sites": [["Rb", "2c", "1/3", "2/3", 0.25], ["K", "2b", 0, 0, 0], ["Re", "2d", "2/3", "1/3", 0.25], ["Br", "12i", 0.0812, 0.4065, 0.6217]], "relaxed_in": "r²SCAN+rVV10", "starting_structure": "a calculated one from the Alexandria database"}, "values": {"filled_shells": {"Rb 4p": {"electrons_per_atom": 6.0, "centre_eV": -9.75, "lower_mark_eV": -9.8, "upper_mark_eV": -9.7}, "K 3p": {"electrons_per_atom": 6.0, "centre_eV": -12.95, "lower_mark_eV": -13.0, "upper_mark_eV": -12.9}, "Re 5d": {"electrons_per_atom": 5.1, "centre_eV": -2.7, "lower_mark_eV": -4.1, "upper_mark_eV": -0.1}, "Br 4p": {"electrons_per_atom": 5.4, "centre_eV": -2.06, "lower_mark_eV": -4.0, "upper_mark_eV": -0.6}}, "shares_within_0.3_eV_of_the_valence_band_top_percent": {"Br 4p": 51, "Re 5d": 47, "the rest": 2}, "shares_within_0.3_eV_of_the_conduction_band_bottom_percent": {"Re 5d": 76, "Br 4p": 20, "the rest": 4}, "shares_of_the_highest_filled_state_percent": {"Br 4p": 55, "Re 5d": 44, "the rest": 1}, "shares_of_the_lowest_empty_state_percent": {"Re 5d": 77, "Br 4p": 17, "the rest": 7}}, "ground_state": {"method": "r²SCAN+rVV10", "program": "our DFT code", "energy_above_hull_meV_per_atom": 98, "magnetic_order": "antiferromagnetic"}, "notes_on_the_results": {"notes": ["The highest energy at which Rb 4p holds most of the states is −9.71 eV, and the next band begins 4.70 eV above that. The highest energy at which K 3p holds most of the states is −12.91 eV, and the next band begins 3.10 eV above that."]}, "run_times": {"this_property": ["Our DFT code, r²SCAN+rVV10 single point with density of states (18 atoms, 48 k-points, 320-point k-mesh for the density of states, spin-polarised): 96 s on 16 vCPUs (AMD EPYC)."]}}